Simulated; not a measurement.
{"material": "amorphous As₂₆Ge₁₄S₆₀", "nominal_atomic_percent": {"As": 26.0, "Ge": 14.0, "S": 60.0}, "how_its_cells_were_made": "A learned potential (a NEP) cooled 6 melts of about 100 atoms (starting temperature 1200 K) at 0.7 K/ps, under 0.3 GPa, and another, PET-MAD, annealed them. VASP, in r²SCAN+rVV10 without spin, then relaxed each glass's atoms and volume at 0 K. The melts were cooled under a load, which was chosen to bring six trial glasses near their measured densities. So fast a quench leaves more disorder than a real glass has, and the composition may really crystallise or unmix.", "cell": "Number 6 of 6. One cell's values scatter about the glass's.", "atoms_in_the_cell": {"As": 26, "Ge": 14, "S": 60}, "structure": {"method": "A learned potential's quench, last relaxed in r²SCAN+rVV10 by our DFT code.", "cubic_cell_side_angstrom": 14.044, "positions_angstrom": {"As": [[2.42, 8.15, 2.51], [12.97, 1.17, 3.31], [10.97, 1.83, 9.32], [12.97, 2.91, 10.45], [7.92, 3.28, 8.87], [0.55, 6.89, 8.99], [1.07, 11.26, 1.62], [5.26, 6.42, 1.56], [6.16, 6.13, 7.69], [4.15, 12.69, 5.33], [1.09, 5.73, 4.28], [5.59, 0.31, 13.98], [9.3, 0.78, 13.39], [0.49, 12.24, 4.43], [2.91, 8.88, 13.08], [2.68, 3.5, 6.64], [1.51, 5.02, 11.7], [6.79, 13.87, 11.82], [5.29, 11.45, 7.22], [4.16, 3.29, 1.36], [9.35, 11.08, 11.68], [12.77, 5.02, 13.42], [8.83, 5.91, 1.41], [3.38, 13.79, 11.09], [8.21, 6.31, 9.24], [10.65, 8.89, 11.21]], "Ge": [[7.25, 8.83, 6.04], [3.79, 10.15, 10.0], [4.2, 7.35, 11.56], [11.82, 13.58, 11.77], [7.51, 13.79, 4.5], [12.46, 8.94, 8.17], [10.09, 0.91, 2.45], [13.87, 1.88, 7.38], [4.98, 1.98, 4.49], [9.75, 10.39, 6.33], [12.0, 5.91, 2.83], [0.42, 0.97, 10.52], [11.96, 7.3, 13.95], [6.25, 9.68, 12.51]], "S": [[4.71, 9.81, 0.06], [9.89, 6.29, 3.39], [0.09, 3.68, 8.69], [12.92, 5.44, 4.79], [0.64, 9.05, 8.28], [1.06, 2.27, 5.55], [3.85, 7.99, 9.44], [9.74, 7.44, 14.0], [6.19, 3.91, 7.52], [4.55, 0.68, 6.27], [7.23, 7.44, 1.96], [11.01, 2.21, 3.98], [2.25, 10.41, 11.58], [5.97, 4.37, 2.27], [12.93, 13.69, 5.03], [8.54, 9.86, 4.53], [1.84, 5.6, 6.41], [5.78, 12.55, 3.79], [12.88, 7.73, 1.9], [5.31, 0.65, 10.35], [0.96, 5.2, 13.9], [10.02, 12.61, 6.52], [9.06, 13.09, 3.09], [0.7, 7.09, 11.29], [11.49, 10.29, 9.64], [7.21, 1.96, 4.31], [12.41, 9.05, 12.64], [8.04, 1.73, 11.82], [8.89, 2.18, 1.05], [8.05, 10.54, 13.47], [7.29, 6.64, 5.76], [11.32, 1.54, 12.67], [12.31, 6.79, 8.68], [4.07, 3.97, 4.9], [8.4, 9.51, 7.87], [11.97, 0.05, 1.61], [6.4, 7.51, 11.98], [4.04, 1.36, 2.56], [9.44, 4.77, 8.12], [2.37, 1.78, 11.22], [13.37, 10.88, 3.01], [10.94, 11.96, 13.02], [14.01, 13.34, 11.94], [4.32, 7.32, 3.43], [5.12, 9.47, 6.13], [11.63, 1.84, 7.19], [8.11, 13.32, 6.66], [0.63, 0.1, 8.45], [7.48, 4.67, 10.62], [11.15, 13.59, 9.67], [1.42, 13.28, 2.59], [11.84, 9.57, 6.12], [1.18, 7.98, 4.39], [5.04, 2.43, 13.5], [3.8, 13.23, 13.25], [3.8, 5.2, 11.82], [2.84, 10.36, 2.81], [5.81, 10.88, 10.66], [3.25, 11.39, 8.25], [12.05, 4.21, 1.33]]}}, "density": {"method": "The volume that VASP's r²SCAN+rVV10 gave after the learned potential's quench.", "known_error": "It was about 4% under the measured density in 32 chalcogenide glasses and films.", "g_per_cm3": 2.93}, "thermal_conductivity": {"method": "Calculated by the harmonic theory of Allen and Feldman, in r²SCAN+rVV10 without spin, by our plane-wave PAW DFT code. That relaxed the cell's atoms again at its volume, to 0.003 eV/Å, and found its force constants by perturbation theory, at 300 eV and Γ. They were interpolated to 4×4×4 wavevectors, with the long-ranged forces of the Born charges. A mode's diffusivity sums its couplings to the others by the heat flux, and we gave that sum's delta function a Gaussian's standard deviation of 0.59 meV, which is four spacings of the lower half of the modes. The modes have Bose–Einstein statistics, and the structure is frozen at every temperature. Anharmonicity, the long free paths of sound waves, any electrons' heat and a film's interfaces are left out.", "known_error": "It usually reads low, and it failed its check on changes. For about 35 chalcogenide glasses and films at room temperature, it gave a median of about 0.75 of the measured value, and 0.6 to 1.15 for eight in ten. Most bulk selenides read about 0.7, as did Ge₂Sb₂Te₅, the best-measured film, while one laboratory's films and two Te-rich glasses mostly read high. It followed the changes among bulk Ge–Ga–Se glasses, but among like tellurides it did worse than assuming none. Other temperatures are unchecked, and many such glasses soften or crystallise below 600 K.", "at_300_k_w_per_m_k": 0.185, "along_x_y_and_z_at_300_k_w_per_m_k": [0.234, 0.17, 0.153], "by_temperature_w_per_m_k": {"100 K": 0.148, "150 K": 0.166, "200 K": 0.176, "250 K": 0.182, "300 K": 0.185, "400 K": 0.189, "500 K": 0.191, "600 K": 0.193}}, "dielectric_response": {"method": "Perturbation theory in r²SCAN+rVV10 by our DFT code, on one shifted k-point, with the ions' part from the harmonic modes at Γ. One soft mode can dominate that part in a cell.", "known_error": "These weren't checked against measurements, and defect levels in a quenched cell's gap can inflate them. In 99 chalcogenide cells the electronic constant was a median 6% above that of a method in VASP, and the static one 9%.", "electronic_dielectric_constant": 5.14, "static_dielectric_constant": 6.79, "mean_born_charges_e": {"As": 1.48, "Ge": 2.47, "S": -1.22}}, "run_times": ["r²SCAN+rVV10 relaxation, perturbation theory with a field and Allen–Feldman sums in our DFT code (100 atoms): 648 s on 16 vCPUs (AMD EPYC)."]}